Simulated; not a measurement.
{"formula": "Ba2Ir2ZnSn3", "space_group": "Cm", "property": "band gap", "method": {"name": "HSE06, without phonons or spin–orbit coupling", "program": "dft", "known_error": "In our tests HSE06 closed several narrow gaps, of up to 0.3 eV, and an optical one of 0.75 eV. A zero can also be false where the real crystal has a lower symmetry."}, "structure": {"cell": {"a": 12.279, "b": 4.413, "c": 7.671, "beta": 90.27}, "sites": [["Ba", "2a", 0, 0, 0], ["Ba", "2a", 0.1051, 0, 0.5101], ["Ir", "2a", 0.262, 0, -0.0001], ["Ir", "2a", 0.8274, 0, 0.4965], ["Zn", "2a", 0.7441, 0, 0.8101], ["Sn", "2a", 0.3763, 0, 0.7], ["Sn", "2a", 0.3827, 0, 0.3047], ["Sn", "2a", 0.7158, 0, 0.1858]], "relaxed_in": "r²SCAN", "starting_structure": "a calculated one from the Open Quantum Materials Database"}, "values": {"band_gap_eV": 0.0, "band_gap_with_spin_orbit_eV": null}, "ground_state": {"method": "r²SCAN", "program": "dft", "energy_above_hull_meV_per_atom": 40, "band_gap_eV": 0.0, "band_gap_with_spin_orbit_eV": 0.0, "magnetic_order": "none"}, "notes_on_the_results": {"notes": ["HSE06 with spin–orbit coupling wasn't run, since so plain a metal would have no gap with it either."]}, "run_times": {"this_property": ["HSE06 single point with band energies (8 atoms, 72 k-points, bands at 5 k-points): 34 s on 16 vCPUs (AMD EPYC)."]}}